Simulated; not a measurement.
{"formula": "CeCo3B2", "space_group": "P6/mmm", "property": "relaxed structure and ground state", "method": {"name": "HSEsol", "program": "dft", "in_general": "The crystal is relaxed with density functional theory in a plane-wave PAW code, using HSEsol, a hybrid of PBEsol with a quarter of exact exchange at short range, with spin. DFT starts from a learned potential's guess (PET-MAD or PET-OMat) where that lies near the starting structure, and from the starting structure too where the guess goes far. A few collinear magnetic orders are tried wherever a moment survives, and the relaxation keeps the starting symmetry unless such an order lowers it. All this is at 0 K, for perfectly ordered crystals, without zero-point energy, spin–orbit coupling, a Hubbard U or long-range dispersion forces. Here r²SCAN relaxes each crystal first and searches its magnetic orders. HSEsol then relaxes it again on a coarser k-mesh, and its energy is corrected to the usual mesh by the change that r²SCAN shows between the two. In HSE06, where we tested it, that leaves an error of about 2 meV per atom in an insulator, and up to 20 in a metal. Where both functionals give a crystal no moments and a gap of over 0.15 eV, and r²SCAN shows that the coarser mesh displaces its structure, that is corrected in the same way.", "caveats": ["Elemental Ce has several states of the f electrons in HSEsol, and we haven't checked that the lowest is found. So a formation energy is less sure than usual.", "The hcp Co that was compared keeps the crystal's symmetry. In our tests in HSE06, a state of its d orbitals with lower symmetry lay up to 0.11 eV per atom below that, though still above fcc Co.", "HSEsol keeps HSE06's screening length, which HSE06's authors chose partly by its agreement with 13 solids' measured band gaps."]}, "notes": ["Ce's 4f electrons are in the valence. Functionals often place such levels poorly, and we haven't tested HSEsol on them.", "HSEsol began from r²SCAN's result, and ran on a coarser k-mesh. Its energy is corrected to the usual mesh by the change that r²SCAN shows between the two, which in a metal leaves it uncertain by 5 to 20 meV per atom.", "The hcp Co that was compared keeps the crystal's symmetry. In our tests in HSE06, a state of its d orbitals with lower symmetry lay up to 0.11 eV per atom below that, though still above fcc Co.", "Elemental Ce has several states of the f electrons in HSEsol, and we haven't checked that the lowest is found. So a formation energy is less sure than usual."], "caution": "Some of these results are doubtful; see the notes after them.", "structure": {"cell": {"a": 5.14, "c": 2.87}, "sites": [["Ce", "1a", 0, 0, 0], ["Co", "3g", 0.5, 0, 0.5], ["B", "2c", "1/3", "2/3", 0]], "relaxed_in": "HSEsol", "starting_structure": "a measured one from the Crystallography Open Database", "before_relaxation": {"space_group": "P6/mmm", "cell": {"a": 5.061, "c": 3.038}, "sites": [["Ce", "1a", 0, 0, 0], ["Co", "3g", 0.5, 0, 0.5], ["B", "2c", "1/3", "2/3", 0]]}}, "values": {"volume_Å3_per_atom": 10.94, "density_g_per_cm3": 8.56, "formation_energy_eV_per_atom": -0.306, "band_gap_eV": 0.0, "magnetic_order": "ferrimagnetic", "net_spin_moment_μB_per_formula_unit": 0.22, "largest_atomic_spin_moment_μB": 1.2}, "measured": ["Measured at an unlisted temperature: a = 5.061 Å and c = 3.038 Å (Monatshefte für Chemie 104, 1623, 1973; COD 1510931). The relaxed volume is 2.6% smaller."], "notes_on_the_results": {"notes": ["Relaxed CeCo₃B₂: space group P6/mmm, 6 atoms in the primitive cell, 10.94 Å³ per atom, 8.56 g/cm³", "Neighbours: Ce has 2 Ce at 2.87 Å, 12 Co at 2.94 Å and 6 B at 2.97 Å. Co has 4 B at 2.06 Å, 6 Co (4 at 2.57 and 2 at 2.87 Å) and 4 Ce at 2.94 Å. B has 6 Co at 2.06 Å and 3 Ce at 2.97 Å [BCo₆Ce₃ tricapped trigonal prism].", "Formation energy: −0.306 eV per atom, from fcc Ce (space group Fm-3m, ferromagnetic in the lowest state that our search found in HSEsol), ferromagnetic fcc Co (space group Fm-3m; HSEsol puts this form 172 meV per atom lower than hcp Co) and α-rhombohedral B (space group R-3m).", "Magnetism: ferrimagnetic, with a net moment of 0.22 μB per formula unit (μ₀M = 0.039 T). Co spins are opposed in 2/3 of the Co–Co pairs at 2.57 Å and in none at 2.87 Å. The moments within atomic spheres, whose radii are about 0.4 of each atom's shortest bond and so grow with it, are Ce 0.90; Co 1.20 and −1.15 μB. This order is the lowest that a search in r²SCAN found from 13 collinear starts. In r²SCAN itself, the best order with opposed spins lies 24 meV per Ce or Co atom below parallel spins.", "The d or f electrons can settle in several states. Started with a U on them, they end 42 meV per atom lower than from the usual start, before HSEsol moves any atom, and that state is given. The U itself isn't in the result. In a magnetic alloy or element, HSEsol has several states of the d orbitals, and one of lower symmetry may lie below this one. In our tests in HSE06 one did in four of eight such metals, by 0.04 to 0.21 eV per atom.", "This state strains the crystal by up to 0.9%, which is averaged out in the structure above.", "r²SCAN had relaxed the crystal to 10.98 Å³ per atom.", "Band gap (HSEsol): none, so it is a metal."], "on_the_method": {"caveats": ["The U itself isn't in the result. In a magnetic alloy or element, HSEsol has several states of the d orbitals, and one of lower symmetry may lie below this one. In our tests in HSE06 one did in four of eight such metals, by 0.04 to 0.21 eV per atom."]}}, "run_times": {"this_calculation": ["r²SCAN single point, 25 runs: from 9 s (6 atoms, 225 k-points, spin-polarised) to 2.5 min (12 atoms, 288 k-points, spin-polarised, light settings) on 4 vCPUs, summing to 16 min.", "r²SCAN single point, 3 runs (spin-polarised): from 75 s (12 atoms, 288 k-points, light settings) to 1.7 min (12 atoms, 850 k-points) on 16 vCPUs (Intel Xeon), summing to 4.5 min.", "r²SCAN relaxation (6 atoms, 768 k-points, 6 steps): 47 s on 4 vCPUs (Intel Xeon).", "r²SCAN relaxation, 2 runs (spin-polarised): 88 s (6 atoms, 832 k-points, 8 steps) and 1.8 min (12 atoms, 270 k-points, 7 steps) on 16 vCPUs.", "HSEsol single point, 5 runs (6 atoms, 225 k-points): from 46 s to 5.8 min (spin-polarised) on 16 vCPUs, summing to 18 min.", "PBEsol+U single point, 5 runs (6 atoms, 45 k-points, spin-polarised): 3 to 12 s each on 4 vCPUs (AMD EPYC), summing to 33 s.", "PBEsol+U search for the lowest filling of the orbitals, 2 runs (6 atoms, 45 k-points, spin-polarised, light settings): 11 to 13 s each on 4 vCPUs.", "HSEsol relaxation, 2 runs (6 atoms, 225 k-points, spin-polarised): 5.8 min (6 steps) and 6.0 min (5 steps) on 16 vCPUs (AMD EPYC).", "Together these used 11 vCPU-hours."]}}